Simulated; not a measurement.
{"formula": "La6BiSb3As2", "space_group": "C2/m", "property": "orbital make-up of the electronic states", "method": {"name": "r²SCAN+rVV10, with Löwdin's projections of the states", "program": "our DFT code", "known_error": "In our tests on 61 crystals, our DFT code and VASP agreed within 0.05 eV on a centre and 1 point on a share nine times in ten, but another choice of orbitals often changes a share by 10 to 60% of itself, and typically moves a centre by 0.1 eV, or by 0.3 for an early metal's d and 0.7 for a metal's p."}, "notes": ["Our DFT code projects the states on free atoms' orbitals, made orthogonal by Löwdin's method, and our own script averages over energy, so counts and shares are approximate.", "A shell's centre is the mean energy of the middle 80% of its filled states, over all its element's atoms, and its marks are the means around their 10% and 90% points. Its count includes its share of the bonds, so a formally empty shell has one too.", "Energies are from the Fermi level, and states are counted down to −12 eV, or −17 for La 5d, Bi 6s, Bi 6p, Sb 5s, Sb 5p, As 4s and As 4p. A shell may have gaps between its marks, so its centre is a mean and needn't be a level. Weight in a distant band can pull a mark far out, and the centre too.", "Densities of states are of both spins, and are converged to about 5%, except beside narrow peaks and in dips. Those at the Fermi level are averaged over about 0.1 eV, so beside a steep edge they take in its tail.", "The rest of the states lies in shells that aren't named, such as most elements' outer s, or in no orbital, as between the atoms. Most metals' empty p shells aren't projected on, so their neighbours' counts and shares take in part of that weight.", "The d shell of La is wide enough to take in part of the neighbours' states, so its weight in the filled states and at the Fermi level can be too high.", "The f shell of La is empty in the free atom, so its count is mixed in from other states, and its weight in the filled states and at the Fermi level depends much on the projection.", "These states are calculated without spin–orbit coupling, which would split Bi 6p and Sb 5p."], "structure": {"cell": {"a": 19.809, "b": 4.539, "c": 9.113, "beta": 103.31}, "sites": [["La", "4i", 0.1694, 0, 0.0952], ["La", "4i", 0.1704, 0, 0.5755], ["La", "4i", 0.4949, 0, 0.7438], ["Bi", "2a", 0, 0, 0], ["Sb", "2c", 0, 0, 0.5], ["Sb", "4i", 0.3354, 0, 0.1682], ["As", "4i", 0.3318, 0, 0.6643]], "relaxed_in": "r²SCAN+rVV10", "starting_structure": "a calculated one from the Alexandria database"}, "values": {"filled_shells": {"La 5d": {"electrons_per_atom": 1.9, "centre_eV": null, "lower_mark_eV": null, "upper_mark_eV": -0.9}, "La 4f": {"electrons_per_atom": 0.2, "centre_eV": -1.18, "lower_mark_eV": -3.7, "upper_mark_eV": -0.4}, "Bi 6s": {"electrons_per_atom": 1.6, "centre_eV": -10.15, "lower_mark_eV": -10.3, "upper_mark_eV": -9.8}, "Bi 6p": {"electrons_per_atom": 3.7, "centre_eV": -1.57, "lower_mark_eV": -2.7, "upper_mark_eV": -0.7}, "Sb 5s": {"electrons_per_atom": 1.5, "centre_eV": -8.4, "lower_mark_eV": -8.6, "upper_mark_eV": -8.2}, "Sb 5p": {"electrons_per_atom": 3.8, "centre_eV": -1.58, "lower_mark_eV": -2.7, "upper_mark_eV": -0.7}, "As 4s": {"electrons_per_atom": 1.5, "centre_eV": -9.82, "lower_mark_eV": -9.9, "upper_mark_eV": -9.6}, "As 4p": {"electrons_per_atom": 3.9, "centre_eV": -1.83, "lower_mark_eV": -2.7, "upper_mark_eV": -1.0}}, "states_at_the_fermi_level_per_eV_per_atom": 0.068, "mean_states_per_eV_per_atom_in_ranges_from_the_fermi_level": {"−1.5 to 0 eV": 0.78, "−0.3 to 0 eV": 0.095, "0 to 0.3 eV": 0.071, "0 to 1.5 eV": 0.31}, "shares_at_the_fermi_level_percent": {"La 5d": 43, "Sb 5p": 23, "Bi 6p": 12, "La 4f": 12, "As 4p": 8, "the rest": 2}, "states_at_the_fermi_level_per_eV_per_atom_of_its_element": {"La 5d": 0.059, "La 4f": 0.016, "Bi 6s": 0.0, "Bi 6p": 0.095, "Sb 5s": 0.0, "Sb 5p": 0.064, "As 4s": 0.0, "As 4p": 0.033}}, "ground_state": {"method": "r²SCAN+rVV10", "program": "our DFT code", "energy_above_hull_meV_per_atom": 23, "magnetic_order": "none"}, "notes_on_the_results": {"notes": ["Part of La 5d lies far down, among the s bands, which pull its lower mark down to −7.3 eV, and can pull its centre too, which comes out at −2.06 eV, so neither is given as a value.", "Within 1.5 eV of the Fermi level the density of states, per eV and atom and averaged over about 0.1 eV, is highest (2.07) at the lower end of that range. Within 1.5 eV of the Fermi level it is lowest (0.054) at +0.05 eV.", "The remaining notes are on the crystal's structure and ground state.", "Spin–orbit coupling takes the ground state's density of states at the Fermi level from 0.07 to 0.10 per eV per atom."]}, "run_times": {"this_property": ["Our DFT code, r²SCAN+rVV10 single point with density of states (12 atoms, 256 k-points, 1,800-point k-mesh for the density of states): 2.5 min on 16 vCPUs (AMD EPYC)."]}}